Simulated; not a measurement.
{"formula": "RbCdSb", "space_group": "P6_3/mmc", "property": "orbital make-up of the electronic states", "method": {"name": "r²SCAN+rVV10, with Löwdin's projections of the states", "program": "our DFT code", "known_error": "In our tests on 61 crystals, our DFT code and VASP agreed within 0.05 eV on a centre and 1 point on a share nine times in ten, but another choice of orbitals often changes a share by 10 to 60% of itself, and typically moves a centre by 0.1 eV, or by 0.3 for an early metal's d and 0.7 for a metal's p."}, "notes": ["Our DFT code projects the states on free atoms' orbitals, made orthogonal by Löwdin's method, and our own script averages over energy, so counts and shares are approximate.", "A shell's centre is the mean energy of the middle 80% of its filled states, over all its element's atoms, and its marks are the means around their 10% and 90% points. Its count includes its share of the bonds, so a formally empty shell has one too.", "In our tests against measurement (in arXiv:1505.05245 and arXiv:2007.11150), r²SCAN put the d states of Zn and Cd 1.6 to 3.2 eV too high.", "Energies are from the valence-band top, and states are counted down to −17 eV. A shell may have gaps between its marks, so its centre is a mean and needn't be a level. Weight in a distant band can pull a mark far out, and the centre too.", "The shares of the highest filled and the lowest empty state are means over any states that are degenerate with them. Those within 0.3 eV can differ, since a flatter band nearby can outweigh that state.", "These states are calculated without spin–orbit coupling, which would split Rb 4p and Sb 5p, and could mix or swap the make-up of the band edges.", "The remaining notes are on the crystal's structure and ground state.", "The ground state's two gaps alone don't show whether spin–orbit coupling has inverted the bands.", "With spin–orbit coupling a gap in r²SCAN+rVV10 is usually too narrow, unless the bands are inverted, so it needn't be nearer the real one than the gap without."], "caution": "Some of these results are doubtful; see the notes after them.", "structure": {"cell": {"a": 4.831, "c": 10.785}, "sites": [["Rb", "2a", 0, 0, 0], ["Cd", "2c", "1/3", "2/3", 0.25], ["Sb", "2d", "1/3", "2/3", 0.75]], "relaxed_in": "r²SCAN+rVV10", "starting_structure": "a calculated one from the Open Quantum Materials Database"}, "values": {"filled_shells": {"Rb 4p": {"electrons_per_atom": 6.0, "centre_eV": -11.76, "lower_mark_eV": -11.8, "upper_mark_eV": -11.7}, "Cd 4d": {"electrons_per_atom": 10.0, "centre_eV": -8.94, "lower_mark_eV": -9.4, "upper_mark_eV": -8.4}, "Sb 5s": {"electrons_per_atom": 1.8, "centre_eV": -8.73, "lower_mark_eV": -9.8, "upper_mark_eV": -6.0}, "Sb 5p": {"electrons_per_atom": 4.6, "centre_eV": -1.61, "lower_mark_eV": -4.1, "upper_mark_eV": -0.6}}, "shares_within_0.3_eV_of_the_valence_band_top_percent": {"Sb 5p": 88, "Cd 4d": 3, "the rest": 8}, "shares_within_0.3_eV_of_the_conduction_band_bottom_percent": {"Sb 5s": 33, "Sb 5p": 8, "Cd 4d": 1, "the rest": 59}, "shares_of_the_highest_filled_state_percent": {"Sb 5p": 89, "Cd 4d": 4, "the rest": 7}, "shares_of_the_lowest_empty_state_percent": {"Sb 5s": 41, "Cd 4d": 1, "the rest": 59}}, "ground_state": {"method": "r²SCAN+rVV10", "program": "our DFT code", "energy_above_hull_meV_per_atom": 13, "magnetic_order": "none"}, "notes_on_the_results": {"notes": ["The highest energy at which Rb 4p holds most of the states is −11.68 eV, and the next band begins 1.65 eV above that.", "At the conduction-band bottom the band is so light that few k-points lie near it, so the shares within 0.3 eV of it may be off by 10 points.", "The rest of the states lies in shells that aren't named, such as most elements' outer s, or in no orbital, as between the atoms. At the conduction-band bottom it is so large that the named shells are a poor description. Most metals' empty p shells aren't projected on, so their neighbours' counts and shares take in part of that weight.", "The remaining notes are on the crystal's structure and ground state.", "The crystal lies 13 meV per atom above another structure of this formula, one built by analogy with a form of KCdSb, in space group P4/nmm.", "In r²SCAN+rVV10, a gap as narrow as this crystal's is often half the real one, or less."]}, "run_times": {"this_property": ["Our DFT code, r²SCAN+rVV10 single point with density of states (6 atoms, 147 k-points, 1,014-point k-mesh for the density of states): 10 s on 16 vCPUs (Intel Xeon)."]}}